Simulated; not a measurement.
{"title": "InBr leaving (*As)₂(*AsBr)InBr, on bare In₀.₅Ga₀.₅As(110) (after 1 Br₂)", "sort": "desorption of a product", "process": "chemical etching, by neutral molecules or atoms in a vacuum, with no ions, light or solvent", "equation": "(*As)₂(*AsBr)InBr → the surface without it + InBr(g)", "notation": "A star marks an atom that is bound to the rest of the solid, a dot a dangling bond, and (g) one molecule or atom in the gas.", "surface": "bare In₀.₅Ga₀.₅As(110). The surface had already been through *In + *As + Br₂(g) → *In–Br + *As–Br. Each earlier step gave the lowest such product that a search found, whatever its barrier.", "series": [{"series": "A surface atom desorbs with its end groups (the earlier steps: 1 × Br₂ on one cation; what leaves with it: Br)", "what_changes": "the surface and its site", "here": "bare In₀.₅Ga₀.₅As(110); In"}, {"series": "A surface atom desorbs with its end groups (the surface: bare In₀.₅Ga₀.₅As(110); the earlier steps: 1 × X₂ on one In; what leaves with it: X; the atom: In)", "what_changes": "the halogen X", "here": "Br"}], "method": {"slab": "The slab was cut from the bulk crystal, with 5 atomic layers and a bare, relaxed back. The lowest 2 are held. For this record DFT relaxed all but the 24 held atoms of the slab's 62 (Ga₁₅In₁₅As₃₀Br₂), in a periodic cell of 10.16 by 14.35 Å at 90° (1.46 nm²) that is 25 Å high.", "dft": "Plane-wave PAW DFT, with a cutoff of 510 eV (around which the plane waves fade out), a 2×2 mesh of k-points shifted from Γ by 0.5 and 0.5 of a step, Gaussian smearing of 0.01 eV and a dipole correction. Each gas is one molecule in a box, at the same cutoff. Structures were converged on r²SCAN+rVV10's own forces, to 0.03 eV/Å unless a doubt says otherwise, by our optimiser, in which a learned potential only chooses the next point. Each energy is then a single point with a search for lower electronic states, magnetic ones included. The values in HSE06-D3(BJ), rev-vdW-DF2 and RPBE are such single points on r²SCAN+rVV10's structures, and not those methods' own minima or saddles. RPBE has no dispersion term, so can put a state that dispersion binds, as it does a large adsorbed molecule, far too high.", "search": "Paths were searched with the potential PET-MAD (PET-MAD-S 1.6, learned from r²SCAN without spin), with D3(BJ) added. From 1 choice of reacting atoms it relaxed 95 poses with the bonds half made, tried to climb from 3 of them to saddles, and drove the bonds from 10 other starts, and found 10 paths, repeats included. 4 of the lowest paths were then tried in DFT. The record gives the lowest, preferring those without side reactions. Each saddle has a negative curvature in DFT, and was followed down on both sides. A lower path, or another reaction altogether, may exist. Beside those counts, a second search from 21 new starts, with another learned potential, offered DFT two further paths. The lowest product was also sought by a second search, from new starts.", "zero_point_terms": "They are harmonic, from the vibrations of 13 atoms at and around the reacting bonds, with all the others held."}, "known_errors": ["This sort of step hasn't been checked against measurements. Where 17 saddles from the same search were set against experiments, mostly for small molecules on silicon and metals, r²SCAN+rVV10's energy from the gas was off by 0.38 eV on average (70% of their mean size), and too low in 16.", "In a random 44 steps with a whole barrier, a harder search from another seed moved that by a mean 0.04 eV (3%), and lowered no highest saddle by over 0.05 eV, but in two it found only a barrier 0.3 or 0.5 eV (5 or 48%) higher. Of eight with a partial or stray path, it lowered one by 1.05 eV (75% of those barriers' mean). Of 11 with no barrier, it gave a saddle in one. ", "Energies are electronic ones, extrapolated to no smearing, with no zero-point, thermal or entropy terms and no spin–orbit coupling. They hold for this slab and coverage, and the slab's size wasn't varied for this case.", "A surface that earlier steps prepared may not be in its lowest form. "], "doubts": ["The alloy is modelled as ordered, with alternate cube planes of In and Ga, so that the two alternate along the face's chains."], "reacting_bonds": {"mechanism_searched": "The reacting In atom and its Br are drawn away from every atom that holds them. They may rest on others before they desorb.", "site_and_mechanism": "directly", "bonds_to_break": ["In52–As37", "In52–As49", "In52–As60"]}, "outcome": "One saddle was found on the path. The step's largest rise is from the surface before the step to the products apart. The group first moves to another site (As50–In52, In52–Ga57 and In52–As59 formed), so the saddles are those of that move, and not of its leaving.", "values": [{"quantity": "barrier, for a move to another site", "definition": "The energy of the saddle less that of the surface before the step.", "eV": {"r²SCAN+rVV10": 2.16, "HSE06-D3(BJ)": 2.38, "rev-vdW-DF2": 1.66, "RPBE": 1.75}, "agreement": "The slab's 3 methods with dispersion span 0.72 eV, or 33% of r²SCAN+rVV10's value.", "zero_point_term_to_add_eV": {"r²SCAN+rVV10": -0.04}}, {"quantity": "reverse barrier, for a move to another site", "definition": "The energy of the saddle less that of the path's end.", "eV": {"r²SCAN+rVV10": 0.7, "HSE06-D3(BJ)": 0.76, "rev-vdW-DF2": 0.64, "RPBE": 0.91}, "agreement": "The slab's 3 methods with dispersion span 0.12 eV, or 17% of r²SCAN+rVV10's value.", "zero_point_term_to_add_eV": {"r²SCAN+rVV10": -0.01}}, {"quantity": "largest rise", "definition": "Each method's own largest rise from one state to a later one, between the reactants and the products, among the states that it calculated. In r²SCAN+rVV10 it's from the surface before the step to the products apart.", "eV": {"r²SCAN+rVV10": 2.74, "HSE06-D3(BJ)": 3.01, "rev-vdW-DF2": 1.95, "RPBE": 1.75}, "agreement": "The slab's 3 methods with dispersion span 1.06 eV, or 39% of r²SCAN+rVV10's value.", "zero_point_term_to_add_eV": {"r²SCAN+rVV10": -0.05}}, {"quantity": "reaction energy", "definition": "The energy of the products apart less that of the surface before the step. It's negative where the step releases energy. The surface after is the lowest of 2 relaxed forms.", "eV": {"r²SCAN+rVV10": 2.74, "HSE06-D3(BJ)": 3.01, "rev-vdW-DF2": 1.95, "RPBE": 1.26}, "agreement": "The slab's 3 methods with dispersion agree on the sign, and span 1.06 eV, or 39% of r²SCAN+rVV10's value. RPBE, without dispersion, has the same sign as r²SCAN+rVV10.", "zero_point_term_to_add_eV": {"r²SCAN+rVV10": -0.05}}, {"quantity": "reaction energy before anything leaves, for a move to another site", "definition": "The energy of the path's end less that of the surface before the step.", "eV": {"r²SCAN+rVV10": 1.47, "HSE06-D3(BJ)": 1.62, "rev-vdW-DF2": 1.02, "RPBE": 0.84}, "agreement": "The slab's 3 methods with dispersion agree on the sign, and span 0.60 eV, or 41% of r²SCAN+rVV10's value. RPBE, without dispersion, has the same sign as r²SCAN+rVV10.", "zero_point_term_to_add_eV": {"r²SCAN+rVV10": -0.03}}, {"quantity": "desorption energy of what leaves", "definition": "The energy of the products apart less that of the path's end. It includes the surface's relaxation afterwards, and no barrier to it was searched for.", "eV": {"r²SCAN+rVV10": 1.27, "HSE06-D3(BJ)": 1.39, "rev-vdW-DF2": 0.93, "RPBE": 0.42}, "agreement": "The slab's 3 methods with dispersion agree on the sign, and span 0.46 eV, or 36% of r²SCAN+rVV10's value. RPBE, without dispersion, has the same sign as r²SCAN+rVV10.", "zero_point_term_to_add_eV": {"r²SCAN+rVV10": -0.02}}], "notes": ["A separate search over sites and conformers found no product of this equation alone that lies more than 0.05 eV below this path's."], "states": {"about": "All of these are r²SCAN+rVV10's, unless a key names another method. An atom's number is its place in the cell, and a bonded neighbour is any atom within about 1.3 times the sum of the covalent radii, which at a saddle can be a mere contact. Energies count from the surface before the step, with any arriving gas far away. An imaginary wavenumber is from DFT's curvature along a direction that the optimiser's model gave, so its size is a lower limit. Atoms' moments are Hirshfeld's. A slab's gap and edges are those of the whole thin slab at its k-points, surface states and underside included, so they aren't the material's own. Those points omit Γ, so they can overstate even the slab's gap, and serve only to compare states. Where a molecule has no bound empty level, its LUMO is a state of its box. The dipole is the whole cell's, and is positive where its positive end is on top.", "in_order": [{"state": "the surface before the step", "is": "a minimum", "energy_eV": 0.0, "lengths_Å": {"In52–As37": 2.63, "In52–As49": 2.77, "In52–As60": 2.59}, "bonded_neighbours_Å": {"As37": "Ga32 2.46, Ga43 2.47, In52 2.63, In40 2.64", "As49": "Br62 2.37, Ga44 2.48, Ga55 2.48, In52 2.77", "In52": "Br61 2.51, As60 2.59, As37 2.63, As49 2.77", "As60": "Ga57 2.42, In52 2.59, In41 2.62"}, "bader_charges_e": {"As37": -0.79, "As49": -0.23, "In52": 0.97, "As60": -0.62}, "gap_eV": {"r²SCAN+rVV10": 1.66, "HSE06-D3(BJ)": 2.04}, "band_edges_from_the_vacuum_eV": {"r²SCAN+rVV10": {"highest_filled": -5.84, "lowest_empty": -4.18}, "HSE06-D3(BJ)": {"highest_filled": -6.01, "lowest_empty": -3.97}}, "dipole_e_Å": -0.36}, {"state": "the path's start", "is": "a minimum", "energy_eV": 0.0, "lengths_Å": {"In52–As37": 2.63, "In52–As49": 2.77, "In52–As60": 2.59}}, {"state": "the saddle", "is": "a saddle", "energy_eV": 2.16, "lengths_Å": {"In52–As37": 3.92, "In52–As49": 5.5, "In52–As60": 2.99}, "imaginary_wavenumber_per_cm": 68, "bonded_neighbours_Å": {"As37": "Ga32 2.47, Ga43 2.54, In40 2.63", "As49": "Br62 2.42, Ga55 2.45, Ga44 2.48", "In52": "Br61 2.55, As59 2.83, As60 2.99", "As60": "Ga57 2.43, In41 2.70, In52 2.99"}, "bader_charges_e": {"As37": -0.59, "As49": -0.06, "In52": 0.75, "As60": -0.49}, "moments_muB": {"cell": 0.0, "As60": 0.4, "In52": -0.3, "As59": -0.12}, "gap_eV": {"r²SCAN+rVV10": 0.31, "HSE06-D3(BJ)": 0.5}, "dipole_e_Å": -0.19, "other_bonds_since_the_reactants": "In52–As59 formed"}, {"state": "the path's end", "is": "a minimum", "energy_eV": 1.47, "lengths_Å": {"In52–As37": 5.25, "In52–As49": 7.4, "In52–As60": 4.17}, "bonded_neighbours_Å": {"As37": "Ga32 2.49, Ga43 2.95, As60 2.62, In40 2.64", "As49": "Br62 2.41, Ga55 2.45, Ga44 2.48", "In52": "Br61 2.51, Ga57 2.73, As50 2.96, As59 3.03", "As60": "Ga57 2.57, As37 2.62, In41 2.69"}, "bader_charges_e": {"As37": -0.56, "As49": -0.08, "In52": 0.73, "As60": -0.32}, "gap_eV": {"r²SCAN+rVV10": 1.21, "HSE06-D3(BJ)": 1.57}, "dipole_e_Å": -0.46, "other_bonds_since_the_reactants": "As37–As60, As50–In52, In52–Ga57 and In52–As59 formed"}, {"state": "the surface after the step", "is": "a minimum", "bonded_neighbours_Å": {"As37": "Ga32 2.48, Ga43 2.90, As60 2.63, In40 2.64", "As49": "Br62 2.41, Ga55 2.45, Ga44 2.48", "As60": "Ga57 2.51, As37 2.63, In41 2.71"}, "bader_charges_e": {"As37": -0.56, "As49": -0.09, "As60": -0.31}, "gap_eV": {"r²SCAN+rVV10": 1.09, "HSE06-D3(BJ)": 1.47}, "band_edges_from_the_vacuum_eV": {"r²SCAN+rVV10": {"highest_filled": -5.52, "lowest_empty": -4.43}, "HSE06-D3(BJ)": {"highest_filled": -5.67, "lowest_empty": -4.21}}, "dipole_e_Å": -0.11, "other_bonds_since_the_reactants": "As37–As60 formed"}, {"state": "the leaving gas", "is": "a molecule of InBr", "bonded_neighbours_Å": {"In52": "Br61 2.56"}, "bader_charges_e": {"In52": 0.63}, "homo_lumo_gap_eV": {"r²SCAN+rVV10": 4.08, "HSE06-D3(BJ)": 4.48}}]}, "structures": {"about": "Positions in Å of the reacting groups and the atoms that hold them, with the vacuum along +z. The minima and saddles are r²SCAN+rVV10's. The slab is periodic in its plane, so two bonded atoms may be printed a cell apart.", "the path's start": "Ga32 10.19 14.22 10.50; As37 9.30 13.14 12.52; In40 10.15 10.64 12.70; In41 13.48 15.36 12.70; Ga43 6.84 13.01 12.63; Ga44 10.22 17.85 12.41; As49 9.30 16.63 14.36; As50 12.83 7.39 14.79; In52 10.40 14.11 14.71; Ga55 6.86 16.99 14.13; Ga57 13.89 12.15 14.15; As59 9.53 9.42 14.98; As60 12.97 14.22 15.01; Br61 9.18 13.16 16.69; Br62 10.05 18.14 16.04", "the saddle": "Ga32 10.15 14.19 10.56; As37 9.49 13.33 12.77; In40 10.13 10.80 12.49; In41 13.45 15.38 12.65; Ga43 6.96 13.09 12.69; Ga44 10.12 17.77 12.50; As49 9.37 16.58 14.54; As50 12.88 7.40 14.78; In52 10.97 11.50 15.91; Ga55 7.00 17.05 14.15; Ga57 13.77 12.10 14.00; As59 9.47 9.41 14.74; As60 12.12 13.83 14.43; Br61 8.94 12.77 16.78; Br62 9.94 18.47 15.95", "the path's end": "Ga32 10.21 14.19 10.53; As37 9.67 13.26 12.78; In40 10.17 10.68 12.55; In41 13.25 15.26 12.75; Ga43 6.72 13.10 12.84; Ga44 10.09 17.78 12.49; As49 9.27 16.63 14.53; As50 12.70 7.41 14.68; In52 12.23 10.01 16.00; Ga55 6.89 17.09 14.16; Ga57 13.35 11.85 14.33; As59 9.48 9.45 14.85; As60 11.68 13.80 14.37; Br61 11.82 9.21 18.34; Br62 9.83 18.50 15.94"}, "run_times": ["search for the lowest product with the learned potential PET-MAD and D3(BJ), 2 runs (62 atoms): 129 to 136 s each on 16 vCPUs (AMD EPYC).", "r²SCAN+rVV10 relaxation, with the learned potential PET-MAD choosing the steps, 8 runs (60 to 62 atoms): 41 to 509 s each on 16 vCPUs (AMD EPYC, Intel Xeon).", "r²SCAN+rVV10 single point, with a search for lower electronic states, 12 runs (60 to 62 atoms): 79 to 1,114 s each on 16 vCPUs (AMD EPYC, Intel Xeon).", "r²SCAN+rVV10 relaxation of a molecule in the DFT code, with the learned potential PET-MAD choosing the steps, 2 runs (2 atoms): 9 to 55 s each on 8 vCPUs (AMD EPYC, Intel Xeon).", "r²SCAN+rVV10 single point of a molecule in the DFT code, with a search for lower electronic states, 2 runs (2 atoms): 12 to 26 s each on 8 vCPUs (AMD EPYC, AMD EPYC 9755).", "relaxations with the learned potential PET-MAD and D3(BJ) (62 atoms): 94 s on 8 vCPUs (AMD EPYC).", "search for the step's paths with the learned potential PET-MAD and D3(BJ) (62 atoms): 1,682 s on 16 vCPUs (AMD EPYC).", "starts for a second search with the learned potential PET-MAD and D3(BJ) (62 atoms): 68 s on 8 vCPUs (Intel Xeon).", "searches for saddles and their ends with a learned potential, and not DFT (62 atoms): 35 s on one shared H100.", "single points on a second search's paths with the learned potential PET-MAD and D3(BJ) (62 atoms): 37 s on 4 vCPUs (Intel Xeon).", "r²SCAN+rVV10 search for saddles and their ends in the DFT code, with the learned potential PET-MAD choosing the steps (62 atoms): 3,299 s on 16 vCPUs (AMD EPYC).", "first guesses at the step's saddles with the learned potential PET-MAD and D3(BJ) (62 atoms): 61 s on 16 vCPUs (AMD EPYC).", "relaxations with a learned potential, and not DFT (60 atoms): 6 s on one shared H100.", "checks of the proposed structures with the learned potential PET-MAD and D3(BJ) (62 atoms): 31 s on 8 vCPUs (AMD EPYC).", "rev-vdW-DF2 single point of a molecule in the DFT code, with a search for lower electronic states (2 atoms): 10 s on 8 vCPUs (AMD EPYC).", "RPBE single point of a molecule in the DFT code, with a search for lower electronic states (2 atoms): 11 s on 8 vCPUs (AMD EPYC).", "HSE06-D3(BJ) single point of a molecule in the DFT code, with a search for lower electronic states (2 atoms): 18 s on 8 vCPUs (AMD EPYC).", "rev-vdW-DF2 single point, with a search for lower electronic states (62 atoms): 277 s on 16 vCPUs (Intel Xeon).", "RPBE single point, with a search for lower electronic states (62 atoms): 90 s on 16 vCPUs (Intel Xeon).", "HSE06-D3(BJ) single point, with a search for lower electronic states (62 atoms): 24 s on one H100.", "rev-vdW-DF2 single points on 3 structures in the DFT code, with a search for lower electronic states (62 atoms): 763 s on 16 vCPUs (Intel Xeon).", "RPBE single points on 3 structures in the DFT code, with a search for lower electronic states (62 atoms): 501 s on 16 vCPUs (Intel Xeon).", "HSE06-D3(BJ) single points on 3 structures in the DFT code, with a search for lower electronic states (62 atoms): 81 s on one H100.", "r²SCAN+rVV10 force constants by finite differences in the DFT code, 4 runs (60 to 62 atoms): 1,117 to 5,225 s each on 16 vCPUs (Intel Xeon).", "r²SCAN+rVV10 force constants by finite differences in the DFT code (2 atoms): 34 s on 8 vCPUs (AMD EPYC)."]}